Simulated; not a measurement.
{"formula": "HgZnS2", "space_group": "P-4m2", "property": "Bader charges", "method": {"name": "r²SCAN, with Bader's analysis of the density", "program": "our DFT code", "known_error": "In our tests on over 100 crystals, our DFT code's and VASP's mean charges of an element differed by 0.01 e in the median, and by about 0.3 e at most, in perchlorates, where our DFT code's match a calculation with all the electrons."}, "notes": ["A Bader charge is not an oxidation state: in a salt it's usually smaller, and in an alloy it also counts how the atoms share the space.", "Our own script averages the atoms' charges, and gives any maximum of the density on a bond between two like atoms of a non-metal or metalloid to those atoms.", "The values leave out spin–orbit coupling."], "caution": "The crystal's structure or ground state is in some doubt; see the notes after the results.", "structure": {"cell": {"a": 3.962, "c": 5.75}, "sites": [["Hg", "1a", 0, 0, 0], ["Zn", "1c", 0.5, 0.5, 0.5], ["S", "2g", 0, 0.5, 0.2797]], "relaxed_in": "r²SCAN", "starting_structure": "a calculated one from the Open Quantum Materials Database"}, "values": {"mean_charges_e": {"Hg": 0.59, "Zn": 0.97, "S": -0.78}, "mean_basin_volumes_Å3": {"Hg": 24.4, "Zn": 13.5, "S": 26.1}}, "ground_state": {"method": "r²SCAN", "program": "our DFT code", "energy_above_hull_meV_per_atom": 34, "magnetic_order": "none"}, "notes_on_the_results": {"notes": ["The remaining notes are on the crystal's structure and ground state.", "Learned potentials relaxed some other structures of this formula and put them higher, and DFT didn't calculate them, so one may still be lower.", "Without spin–orbit coupling, a narrow gap in r²SCAN of a compound of Sb, Te, Hg or Tl can be too wide as well as too narrow."]}, "run_times": {"this_property": ["Our DFT code, r²SCAN single point with Bader charges (4 atoms, 392 k-points): 4 s on 4 vCPUs (AMD EPYC)."]}}